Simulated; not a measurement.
{"property": "capture of carriers at a defect's level", "host": "Hf₀.₅Zr₀.₅O₂ in hafnia's polar orthorhombic form, with Hf and Zr in alternate (001) planes", "formula": "HfZrO4", "space_group": "Pc", "defect": "W on a site of Hf next to an interstitial H", "symbol": "W_Hf–H_i", "level": "(0/-1)", "method": "Every value is calculated by DFT, and not measured, in our plane-wave PAW DFT code. Each is under its method's name: the screened hybrid HSE06; DD-r²SCAN, which is r²SCAN with a share of 1/ε∞ = 0.205 of unscreened exact exchange; the middle-range hybrid HISS; or plain r²SCAN, whose gap is too narrow. The cell has 144 sites, on r²SCAN's lattice, with one mean-value k-point and smooth cutoffs centred on 510 eV (HSE06 and HISS) and 540 eV (DD-r²SCAN and r²SCAN). Each charge's start came from a search of many sites, shapes and spins in r²SCAN and HSE06, on an earlier build. HSE06 relaxed those starts. To find two states that a downhill path joins, one charge's structure is then given the other charge and relaxed. Each method relaxed both states at those spins, and followed each along the line through the minima, with closed shells kept unpolarised. Lower electronic states were searched for at both minima's structures, and not at the other points. The points take a looser SCF tolerance than the default, which moved a test's energy by under 0.2 meV. Where the carrier leaves its orbital on the defect, the difference of the two curves is extended as a straight line. Levels have Kumagai and Oba's correction (Phys. Rev. B 89, 195205), and count from that method's own band edges. The ions beyond the cell are added, as a second vibration that a point charge displaces, to the relaxation energies, Huang–Rhys factors, light, barriers and cross-sections. Cross-sections follow Alkauskas, Yan and Van de Walle (Phys. Rev. B 90, 075202), on each method's anharmonic curves. All take HSE06's electron–phonon coupling with the bands within 26 meV of the edge, uncorrected for the cell's charge, and a point charge's Sommerfeld factor at HSE06's harmonic mean mass. That analysis is by our own code. There is no spin–orbit coupling, dispersion term, vibrational entropy or narrowing of the gap by vibrations.", "lab_check": {"result": "This kind missed most of the marks that were set before it was compared with measurements. Only its levels passed. The figures are HSE06's, mostly for Si, Ge and GaN, and no gate oxide or silicon nitride was checked.", "levels": "Passed in HSE06 and DD-r²SCAN, and missed in the other two. 55 of 57 were found, and missed by 0.13 eV on average (10% of the gap), and by up to 0.67. DD-r²SCAN's missed by 0.13, HISS's by 0.18 and r²SCAN's by 0.28. Differences within a host missed by 0.14 eV, which is 90% of their mean size, though those over 0.2 eV had the right sign in 93% of pairs. The only three in oxides (Ga₂O₃ and ZnO) were all about 0.4 eV too shallow (34 to 71% of their depth). HSE06's gaps of GaN and AlN are 8% too narrow, and the other hybrids' 5 to 16% too wide. Oxides' gaps may be further off.", "relaxation_energies": "Missed. 20 were too large by 0.17 eV on average (53% of the measured mean), as an offset and not a factor, and the other hybrids' were larger still. In GaN about 0.07 eV of that comes from how the measured ones are defined. Changes within a host were good to 28%, and those over 0.1 eV had the right sign in 96% of pairs. Ten phonon energies were 37% too low, largely as they leave out the ions beyond the cell.", "light": "Missed. All 16 energies were too low, by 0.45 eV on average (17%; DD-r²SCAN's missed by 12% and HISS's by 11%) and by up to 1.3 in ZnO, though changes over 0.2 eV within a host all had the right sign. Ten widths in GaN were within 11% on average, but their order was unreliable.", "cross_sections": "Missed badly. 30 of 44 got a value. The 16 that release under three times their relaxation energy were off by a median factor of 10, and by up to 10⁵. The other 14 were off by a median factor of about 6,000, and by up to 10¹⁰ or more, nearly all too low, as were all 7 at attractive centres.", "barriers": "Missed. The cross-sections' own had a value for only 11, which missed by 0.02 eV on average, or as much as their size. Of the 16 classical barriers on the curves, 8 were under 0.1 eV, and the rest were 0.12 to 2.3 eV. So a high barrier or a small cross-section here doesn't show that the real capture is slow."}, "known_error": "A random sample, of 69 levels of 25 defects, was repeated in HSE06 in a cell about twice as large, at one k-point. In gaps over 2 eV the levels moved by 0.3% of the gap on average, the relaxation energies by 1.5% of their mean and the barriers by 5% of theirs. In narrower gaps those were 1.3%, 7% and 27%, the last mostly in a few cases. Cross-sections typically moved under twofold, but at worst by over 10⁵ (in Ge). By the later, fuller set of those repeats, about one in nine distances between the minima, and one in seven Huang–Rhys factors, moved by 10% or more. Searching 26 crossings in all coordinates changed their barriers by about 20% of their mean, and lowered 5 by over 0.1 eV. In a small cell, VASP's HSE06 repeated 172 sums of the two relaxation energies to 0.3% of their mean in the wider gaps, and to 0.5% in the narrower. In one more it ended in another electronic state, and was 55% higher. A barrier that rests on an extended curve is rough. Searching 61 defects again, with three times the random moves, found a lower state at 7 of their 183 stable charges (4%).", "definitions": "Q is the mass-weighted distance along the straight line from the higher charge's minimum (x = 0) to the lower's (x = 1). A charge's relaxation energy is its energy at the other's structure above its own minimum. Its phonon energy is from the cell's curvature along Q about that minimum, and its Huang–Rhys factor counts the phonons in its relaxation. A barrier on the curves is the least classical energy at which the two states meet, with the carrier at its band's edge. Tunnelling or a crossing off the line can make a real activation energy far lower, and a repulsive centre's field adds to it. Marcus's is (released − λ)²/4λ, for the mean relaxation energy λ, where the two are within twofold. A capture is inverted if it releases more than the final charge's relaxation energy. Light's energies are vertical ones, between the level and that band's edge. They're given where they lie in the gap and both charges keep the carrier on the defect, and don't show that it glows. A width is at half height, for a Gaussian. It takes one vibration along the line for all those in the cell, and so is narrower than they would give wherever soft and stiff ones both take part. A cross-section is for direct capture by many phonons alone, into one final structure, and is the coefficient over √(3kT/m), with the density-of-states mass. It leaves out capture through excited or hydrogen-like states, other vibrations, Auger capture and light, so a real one can be far larger. The carrier is taken to be in its band, though many oxides trap holes by themselves. A host's atom between the sites, with an empty site beside it, has sometimes just swung aside by about 1 Å, with its bonds whole. A small v is a vacancy.", "notes_with_values_in_HSE06_unless_they_name_another_method": ["In this host HSE06 traps a hole with no defect, about 0.35 eV from its band's edge. So a defect binds one only by as much as its level is deeper than that.", "Some of these results are doubtful; see the notes after them."], "band_gap_eV": {"HSE06": 5.62, "DD-r²SCAN": 6.33, "HISS": 6.49, "r²SCAN": 4.47}, "level_above_valence_band_eV": {"HSE06": 4.33, "DD-r²SCAN": 4.59, "HISS": 4.84, "r²SCAN": 3.65}, "distance_between_the_minima_u½Å": {"HSE06": 4.65, "DD-r²SCAN": 4.7, "HISS": 4.61, "r²SCAN": 4.66}, "longest_move_of_an_atom_Å": {"HSE06": 0.59, "DD-r²SCAN": 0.61, "HISS": 0.6, "r²SCAN": 0.58}, "part_of_each_relaxation_energy_from_ions_beyond_the_cell_eV": 0.29, "states": [{"charge": 0, "net_spin_μB": 1, "structure_in_HSE06": "One W lies on a 7-fold site of Hf, with 1 H at 1.66 Å and 7 O at 2.05 to 2.22 Å. One H lies between the sites, with 1 W at 1.66 Å, 5 O at 2.03 to 2.15 Å and 1 Zr at 2.38 Å. Those two atoms are 1.66 Å apart.", "relaxation_energy_eV": {"HSE06": 1.56, "DD-r²SCAN": 1.57, "HISS": 1.64, "r²SCAN": 1.49}, "phonon_energy_meV": {"HSE06": 34, "DD-r²SCAN": 35, "HISS": 36, "r²SCAN": 34}, "Huang_Rhys_factor": {"HSE06": 41.0, "DD-r²SCAN": 40.0, "HISS": 41.0, "r²SCAN": 40.0}}, {"charge": -1, "net_spin_μB": 2, "structure_in_HSE06": "One W lies on a 7-fold site of Hf, with 1 H at 1.72 Å and 6 O at 2.06 to 2.19 Å. One H lies between the sites, with 1 W at 1.72 Å, 5 O at 2.12 to 2.47 Å and 1 Zr at 2.42 Å. Those two atoms are 1.72 Å apart.", "relaxation_is_a_rough_one_from_an_extended_curve_in": "r²SCAN", "relaxation_energy_eV": {"HSE06": 1.5, "DD-r²SCAN": 1.6, "HISS": 1.74, "r²SCAN": 1.29}, "phonon_energy_meV": {"HSE06": 22, "DD-r²SCAN": 22, "HISS": 24, "r²SCAN": 21}, "Huang_Rhys_factor": {"HSE06": 59.0, "DD-r²SCAN": 62.0, "HISS": 65.0, "r²SCAN": 52.0}}], "electron_capture": {"reaction": "W_Hf–H_i(0) + e⁻ → W_Hf–H_i(-1)", "centre": "neutral", "energy_released_eV": {"HSE06": 1.29, "DD-r²SCAN": 1.74, "HISS": 1.66, "r²SCAN": 0.82}, "barrier_rests_on_an_extended_curve_in": "HSE06, DD-r²SCAN and r²SCAN", "barrier_on_the_curves_eV": {"HSE06": 0.02, "DD-r²SCAN": 0.0, "HISS": 0.0, "r²SCAN": 0.07}, "Marcus's_barrier_eV": {"HSE06": 0.01, "DD-r²SCAN": 0.0, "HISS": 0.0, "r²SCAN": 0.06}, "emitted_light_eV": {"DD-r²SCAN": 0.13}, "absorbed_light_that_frees_the_carrier_eV": {"HSE06": 2.85, "DD-r²SCAN": 3.3, "HISS": 3.3, "r²SCAN": 2.32}, "doubts_on_the_cross_section": "In HSE06 and r²SCAN the curves cross close to the minimum at which the coupling was taken, where a coupling that is linear in the move vanishes, so the cross-section may be off tenfold or more, mostly by being too small. The coupling was taken at a minimum beyond the stretch over which the curves follow one orbital, so it may be another orbital's.", "direct_multiphonon_cross_section_at_300_K_cm²": {"HSE06": 6.3e-15, "r²SCAN": 4.1e-15}, "in_HSE06": {"coupling_eV_per_u½Å": 0.17, "coupling_taken_at": "W_Hf–H_i(0)", "Sommerfeld_factor_at_300_K": 1.0, "coefficient_at_300_K_cm³_per_s": 5.5e-08, "cross_section_cm²": {"150 K": 6.5e-15, "450 K": 6.1e-15}, "its_activation_energy_near_300_K_eV": 0.0}}, "hole_capture": {"reaction": "W_Hf–H_i(-1) + h⁺ → W_Hf–H_i(0)", "centre": "attractive", "energy_released_eV": {"HSE06": 4.33, "DD-r²SCAN": 4.59, "HISS": 4.84, "r²SCAN": 3.65}, "barrier_rests_on_an_extended_curve_in": "HSE06, DD-r²SCAN, HISS and r²SCAN", "barrier_on_the_curves_eV": {"HSE06": "0.9 to 1.5, by where the extension begins", "DD-r²SCAN": "1.3 to 2.3, by where the extension begins", "HISS": "1.5 to 2.3, by where the extension begins", "r²SCAN": "0.6 to 0.9, by where the extension begins"}, "Marcus's_barrier_eV": {"HSE06": 1.28, "DD-r²SCAN": 1.43, "HISS": 1.47, "r²SCAN": 0.91}, "emitted_light_eV": {"HSE06": 2.77, "DD-r²SCAN": 3.03, "HISS": 3.2, "r²SCAN": 2.15}, "absorbed_light_that_frees_the_carrier_eV": {"DD-r²SCAN": 6.2}, "no_cross_section": "The curves give none."}, "agreement_between_methods": {"the_level_lies": {"in the gap's upper half": "HSE06, DD-r²SCAN, HISS and r²SCAN"}, "the_electron's_capture_is": {"not inverted": "HSE06, HISS and r²SCAN", "inverted": "DD-r²SCAN"}, "the_hole's_capture_is": {"inverted": "HSE06, DD-r²SCAN, HISS and r²SCAN"}, "range_of_λ_among_the_hybrids_as_percent_of_its_mean": 10}, "atoms_in_HSE06": {"orbital_that_takes_the_carrier": "By Löwdin's projections at x = 0.4 and one k-point, which can make like atoms differ, it has 66% on W1 (mostly d) and 7% on O6 (mostly p), and 1% on the half of the atoms that is furthest from the defect.", "bonds_and_near_distances_that_change_most_Å_from_0_to_-1": ["O6–W1 2.216 → 2.972", "Zr1–H1 2.383 → 2.725", "Zr3–H1 2.727 → 2.419", "O6–Zr3 2.255 → 2.090", "Zr4–O6 2.150 → 2.010", "Hf1–O6 2.105 → 1.975"], "columns": "atom | place at x = 0, in Å from the defect's middle | move to x = 1, in Å | moments at x = 0 and 1, in μB | Bader charges likewise", "nearest_atoms": ["H1 | 0.00 0.13 -0.82 | -0.32 -0.22 0.05 | -0.01 0.01 | -0.27 -0.41", "W1 | 0.00 -0.13 0.82 | 0.16 0.06 0.07 | 0.80 1.55 | 2.63 2.30", "O1 | 0.57 1.06 -2.53 | 0.01 -0.02 -0.01 | -0.01 0.00 | -1.36 -1.36", "O2 | -0.94 1.61 0.26 | 0.09 0.07 0.08 | 0.04 0.03 | -1.31 -1.33", "O3 | 0.46 0.92 2.54 | 0.00 -0.01 0.19 | 0.00 0.03 | -1.32 -1.34", "O4 | 1.06 -1.58 -0.29 | 0.07 0.01 0.01 | 0.01 0.03 | -1.33 -1.35", "O5 | 1.72 0.88 0.22 | 0.02 0.10 -0.13 | 0.02 0.07 | -1.32 -1.34", "O6 | -1.64 -1.10 -0.32 | -0.39 -0.37 -0.25 | 0.01 0.03 | -1.33 -1.32", "O7 | -1.40 -1.03 2.13 | -0.01 -0.04 -0.09 | 0.03 0.04 | -1.34 -1.37", "O8 | 1.18 -1.42 2.13 | 0.04 -0.01 0.04 | 0.02 0.03 | -1.35 -1.36", "Zr1 | 2.24 -0.07 -1.61 | 0.02 -0.01 -0.04 | 0.01 0.02 | 2.74 2.73", "Zr2 | -0.37 2.61 -1.62 | 0.02 -0.06 0.04 | 0.01 0.01 | 2.74 2.74", "Zr3 | -0.38 -2.45 -1.62 | -0.04 0.07 0.07 | 0.01 0.02 | 2.74 2.74", "Zr4 | -3.01 -0.08 -1.62 | -0.05 -0.03 -0.01 | 0.00 0.01 | 2.74 2.73", "Hf1 | -2.68 -2.44 0.92 | -0.08 -0.05 0.03 | 0.01 0.01 | 2.78 2.77", "Zr5 | -0.38 2.59 3.43 | -0.01 0.01 0.02 | 0.00 0.02 | 2.75 2.73"]}, "curves_in_HSE06": {"columns": "x | Q in u½Å | the cell's energy in eV above its own minimum, of W_Hf–H_i(0) | of W_Hf–H_i(-1). Brackets mark a point that the curve leaves out, as one charge's electrons are changing their state there or before it, and a dash one that wasn't obtained.", "points": ["-0.69 | -3.20 | 2.671 | –", "-0.55 | -2.54 | 1.455 | –", "-0.39 | -1.82 | 0.643 | –", "-0.25 | -1.15 | 0.223 | (1.498)", "0.00 | 0.00 | 0.000 | (1.218)", "0.20 | 0.93 | 0.099 | 0.832", "0.40 | 1.86 | 0.339 | 0.473", "0.60 | 2.79 | 0.650 | 0.208", "0.80 | 3.72 | 0.985 | 0.051", "1.00 | 4.65 | (1.273) | 0.000", "1.33 | 6.18 | (1.749) | 0.137", "1.69 | 7.85 | (2.564) | 0.616", "2.02 | 9.40 | (3.681) | 1.427", "2.35 | 10.92 | – | 2.622"]}, "host_crystal": {"primitive_cell_Å": ["0.0000 5.0511 0.0000", "-0.0077 0.0000 5.0781", "5.2654 0.0000 -0.0080"], "supercell_matrix": [[-2, 1, -1], [1, -2, -1], [-1, -2, 1]], "nearest_image_Å": 12.5, "means_over_directions_in_r²SCAN": {"optical_permittivity": 4.88, "static_permittivity": 23.6, "mean_longitudinal_optical_phonon_meV": 83}, "masses_of_one_band_and_valley_in_HSE06": {"electron": {"density_of_states": 1.8, "harmonic_mean": 1.8}, "hole": {"density_of_states": 2.5, "harmonic_mean": 1.7}}}, "notes_on_the_results": {"notes_with_values_in_HSE06_unless_they_name_another_method": ["This W_Hf–H_i(-1) lies 0.19 eV above the lowest that was found at that charge, and so is metastable. The level between the two charges' lowest states is at 4.13 eV from the valence band's edge.", "In HSE06, DD-r²SCAN, HISS and r²SCAN the carrier changes its orbital on the defect between the minima. The curves keep to one orbital, so barriers beyond that change are less sure.", "In DD-r²SCAN and HISS an atom moves by over 0.6 Å, so one straight vibration describes the change only roughly."]}, "run_times": ["HSE06 relaxation and search for lower electronic states in our DFT code, 4 runs (145 atoms): 37 to 79 s each on one H100.", "HSE06 in our DFT code: both charges' relaxations, the points of both curves, and the searches for lower electronic states (145 atoms): 277 s on one H100.", "HSE06 relaxation of the perfect supercell, and band edges in the primitive cell, in our DFT code (144 atoms): 24 s on one H200.", "HSE06 electron–phonon couplings with the band edges in our DFT code (145 atoms): 208 s on one H100.", "DD-r²SCAN in our DFT code: both charges' relaxations, the points of both curves, and the searches for lower electronic states (145 atoms): 400 s on one H100.", "DD-r²SCAN relaxation of the perfect supercell, and band edges in the primitive cell, in our DFT code (144 atoms): 24 s on one H200.", "HISS in our DFT code: both charges' relaxations, the points of both curves, and the searches for lower electronic states (145 atoms): 396 s on one H100.", "HISS relaxation of the perfect supercell, and band edges in the primitive cell, in our DFT code (144 atoms): 34 s on one H200.", "r²SCAN in our DFT code: both charges' relaxations, the points of both curves, and the searches for lower electronic states (145 atoms): 1,954 s on 32 vCPUs (Intel Xeon 6975P-C).", "r²SCAN relaxation of the perfect supercell, and band edges in the primitive cell, in our DFT code (144 atoms): 17 s on 32 vCPUs (AMD EPYC)."]}